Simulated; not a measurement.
{"formula": "P", "space_group": "Cmce", "property": "point defect", "of": {"defect": "interstitial Cu"}, "method": {"name": "HSE06 supercell at one k-point, with the atoms relaxed from where r²SCAN+rVV10 left them after a search in PBEsol, and corrected for its size, with r²SCAN+rVV10's changes of energy in a larger supercell of 96 atoms", "program": "VASP 6.6.1, with our DFT code for the band gap and the permittivities, our DFT code for the step to the valence-band top and the gap's change on relaxing, and pydefect 0.10.1 for the correction", "known_error": "This sort of defect wasn't checked systematically, but donors' levels deeper than 0.1 eV were 0.3 eV from measured ones on average, and anion vacancies' 0.5 eV; those tests had no larger supercell, no relaxation in the hybrid and no host whose gap r²SCAN closes. Any check of this hybrid's levels against measurement, here or in the notes, used r²SCAN's step from the supercell's highest filled level to the valence-band top. None was repeated with the hybrid's own step, which is used here. That step is calculated in our DFT code, and is taken to be the same in VASP."}, "notes": ["Charges from +3 to −3 were calculated, in a supercell of 48 atoms whose images lie 9.9 Å apart. There, at one mean-value k-point, away from Γ, VASP relaxed 23 defect structures with PBEsol, and then, with r²SCAN+rVV10, the best at each charge that the defect held. A relaxation stops, often at its first step in the second functional, once it is predicted to gain under 4 meV more in the first or 8 meV in the second, and that gain is counted. One that runs out of steps may have up to 50 meV left. The size correction (after Kumagai and Oba) uses a static permittivity of 7.0 to 13.4 by axis, from our DFT code's perturbation theory with r²SCAN. That functional gives this crystal next to no gap, so the permittivity is a rough one, from a coarse k-mesh that avoids the points of high symmetry, and with the response to a field in HSE06.", "Where Cu has a partly filled d or f shell, its levels are less sure, since its starting structures and spins are r²SCAN's, and a hybrid too can misplace such a shell.", "A shallow level's depth isn't the hybrid's own, since the model takes its mass and permittivity from the study in r²SCAN."], "caution": "Some of these results are doubtful; see the notes after them.", "values": {"host_band_gap_eV": 0.53, "stable_charges": [1, 0], "further_charges_may_be_stable": true, "transition_levels": [{"charges": "+1/0", "above_valence_band_eV": 0.51, "below_conduction_band_eV": 0.02, "kind": "shallow donor"}]}, "structure": {"cell": {"a": 3.302, "b": 10.695, "c": 4.467}, "sites": [["P", "8f", 0, 0.0991, 0.0851]], "relaxed_in": "r²SCAN+rVV10", "starting_structure": "a measured one from the Crystallography Open Database"}, "ground_state": {"method": "r²SCAN+rVV10", "program": "our DFT code", "energy_above_hull_meV_per_atom": 0, "magnetic_order": "none"}, "notes_on_the_results": {"notes": ["VASP then relaxed the perfect cell and five of the defect's structures in HSE06, on the same lattice but without dispersion forces. The perfect cell's atoms moved by up to 0.01 Å, which gained 0.04 eV, and the defect's structures were given the same moves beforehand. The valence-band top is the perfect cell's highest level, moved by HSE06's own step from its k-point to the true top. The gap of 0.53 eV is HSE06's by our DFT code on r²SCAN's structure, plus the 0.13 eV by which relaxing widened it in the crystal's own cell. The step from the perfect cell's highest filled level to the valence-band top is 0.75 eV, by two HSE06 runs in our DFT code: the relaxed perfect supercell at its one k-point, and the crystal's own cell on a k-mesh, with its atoms given that part of the supercell's moves which keeps the crystal's symmetry. Having only one k-point shifts that level, usually downwards through the exact exchange, and counting the step from it cancels that error.", "With r²SCAN+rVV10, VASP also relaxed the states that are stable or nearly so in a larger supercell, of 96 atoms whose images lie 13.3 Å apart, and corrected them likewise. That changed their energies by −0.01 eV at +1. Left free in that cell, the defect and its images dragged whole layers along, by 0.4 Å at a charge of +1, as one defect in a large crystal couldn't. So that change is from a second relaxation, with the mean position of each layer's distant atoms held in its plane, which ended 0.17 eV higher. In a large crystal the layers' shear near the defect might regain part of that. HSE06 wasn't run in that cell, and its energies at those charges are given the same changes.", "As the Fermi level rises through the gap, the defect's charge goes from +1 to 0. (+1/0) is shallow: no deeper state of its electron was found, and a hydrogen-like model with a calculated band mass of 0.15 free-electron masses binds it by roughly 0.02 eV. No negative state was found to be stable in the gap (though the crossing (+1/−1) lies only 0.28 eV inside the conduction band).", "At a charge of +1, it has 4 P at 2.27 to 2.37 Å.", "The defect's own relaxation in HSE06 gained 0.02 eV at +1, 0.01 eV at 0, 0.02 eV at −1, 0.05 eV at −2 and 0.03 eV at −3.", "With so narrow a gap in r²SCAN the bands are far from parabolic, so the band mass is rough, and so is a shallow level's depth. Only the nearest neighbours are listed, so longer bonds may be left out.", "The remaining notes are on the crystal's structure and ground state.", "The ground state's bands, in r²SCAN+rVV10, touch or overlap only slightly, and that functional can close a real gap."]}, "run_times": {"this_property": ["Our DFT code, r²SCAN single point, 2 runs (4 atoms): 2 s (144 k-points) and 6 s (2,646 k-points) on 4 vCPUs (AMD EPYC).", "Our DFT code, r²SCAN single point with band energies, 3 runs (4 atoms): from 3 s (576 k-points, bands at 4 k-points) to 6 s (576 k-points, bands at 429 k-points) on 4 vCPUs (AMD EPYC), summing to 12 s.", "Our DFT code, r²SCAN single point with band energies (4 atoms, 576 k-points, bands at 1,475 k-points): 5 s on 16 vCPUs (AMD EPYC).", "Our DFT code, HSE06 single point with band energies, 2 runs (4 atoms, 300 k-points): 18 s (bands at 2 k-points) and 21 s (bands at 4 k-points) on 16 vCPUs (AMD EPYC).", "Our DFT code, r²SCAN DFPT permittivity and Born charges with their ground state, stopped by an error (4 atoms, 135 k-points): 3 s on 16 vCPUs (AMD EPYC).", "Our DFT code, HSE06 DFPT permittivity and Born charges with their ground state (4 atoms, 135 k-points): 2.9 min on 16 vCPUs (AMD EPYC).", "Our DFT code, r²SCAN DFPT Γ-point phonons with their ground state (4 atoms, 135 k-points): 45 s on 4 vCPUs (AMD EPYC).", "pydefect, finite-size charge corrections, 31 runs: 2 to 3 s each on 4 vCPUs (AMD EPYC), summing to 69 s.", "Our DFT code, HSE06 single point of the perfect supercell for the step to the valence-band top (48 atoms, 1 k-point): 11 s on 16 vCPUs (Intel Xeon).", "Our DFT code, HSE06 single point with band edges, on the relaxed atoms, for the step to the valence-band top (4 atoms, 240 k-points): 60 s on 16 vCPUs (Intel Xeon).", "Our DFT code, HSE06 single point with band edges for the step to the valence-band top (4 atoms, 240 k-points): 45 s on 16 vCPUs (Intel Xeon).", "Its runs, timed or not, include those on the perfect crystal, and the semilocal search for the defect's structures."]}}